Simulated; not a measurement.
{"formula": "Sc5Pd9Si7", "space_group": "P-6", "property": "electric field gradients and quadrupole couplings", "method": {"name": "r²SCAN", "program": "our DFT code", "known_error": "In our tests on 74 crystals, 83 quadrupole couplings of various elements lay typically 10% from the measured ones, and within 25% four times in five, though small ones can be far off."}, "notes": ["The gradients are for atoms at rest. Vzz is the tensor's principal value of largest size. A coupling is the size of eQVzz/h, for the isotope's tabulated quadrupole moment Q (Stone, IAEA, INDC(NDS)-0833, 2021). A site's number counts its element's sites in the structure's order."], "caution": "Some of these results are doubtful; see the notes after them.", "structure": {"cell": {"a": 9.937, "c": 3.905}, "sites": [["Sc", "1a", 0, 0, 0], ["Sc", "1d", "1/3", "2/3", 0.5], ["Sc", "3j", 0.4393, 0.2089, 0], ["Pd", "3j", 0.1125, 0.7309, 0], ["Pd", "3k", 0.0267, 0.2637, 0.5], ["Pd", "3k", 0.499, 0.454, 0.5], ["Si", "1f", "2/3", "1/3", 0.5], ["Si", "3j", 0.0944, 0.4775, 0], ["Si", "3k", 0.2367, 0.2148, 0.5]], "relaxed_in": "r²SCAN", "starting_structure": "a guess, made by putting other elements into another crystal's structure, and relaxing or resizing it with learned potentials"}, "values": {"sites": {"Sc1": {"Vzz_1e21_V_per_m2": -0.18, "asymmetry": 0.0, "Vzz_axis": "along c", "isotope": "45Sc", "quadrupole_coupling_size_MHz": 0.961, "highest_NQR_line_MHz": 0.206}, "Sc2": {"Vzz_1e21_V_per_m2": -1.46, "asymmetry": 0.0, "Vzz_axis": "along c", "isotope": "45Sc", "quadrupole_coupling_size_MHz": 7.74, "highest_NQR_line_MHz": 1.66}, "Sc3": {"Vzz_1e21_V_per_m2": 0.69, "asymmetry": 0.51, "Vzz_axis": "at right angles to c", "isotope": "45Sc", "quadrupole_coupling_size_MHz": 3.65, "highest_NQR_line_MHz": 0.76}, "Pd1": {"Vzz_1e21_V_per_m2": 4.43, "asymmetry": 0.25, "isotope": "105Pd", "quadrupole_coupling_size_MHz": 70.7, "highest_NQR_line_MHz": 21.0}, "Pd2": {"Vzz_1e21_V_per_m2": 2.16, "asymmetry": 0.72, "isotope": "105Pd", "quadrupole_coupling_size_MHz": 34.4, "highest_NQR_line_MHz": 9.54}, "Pd3": {"Vzz_1e21_V_per_m2": -3.48, "asymmetry": 0.05, "isotope": "105Pd", "quadrupole_coupling_size_MHz": 55.6, "highest_NQR_line_MHz": 16.7}, "Si1": {"Vzz_1e21_V_per_m2": -2.41, "asymmetry": 0.0}, "Si2": {"Vzz_1e21_V_per_m2": 1.82, "asymmetry": 0.94}, "Si3": {"Vzz_1e21_V_per_m2": 1.62, "asymmetry": 0.77}}}, "ground_state": {"method": "r²SCAN", "program": "our DFT code", "energy_above_hull_meV_per_atom": 0, "magnetic_order": "none"}, "notes_on_the_results": {"notes": ["The gradient at Pd1, Pd2 and Pd3 is what is left of large parts that cancel. In our repeats of gradients over 0.3 × 10²¹ V/m² that passed our other checks, our DFT code's and VASP's sizes differed by over a quarter at 3 of 36 sites of Pd and 12 of 55 of Pt.", "At Pd1, Pd2, Pd3, Si1, Si2 and Si3, a coarser mesh of k-points may change the gradient by up to a quarter, or by 0.04 × 10²¹ V/m² where it is small.", "Where the asymmetry is near 1, Vzz's sign and axis say little."]}, "run_times": {"this_property": ["Our DFT code, r²SCAN single point with electric field gradients, 2 runs (21 atoms): 25 s (325 k-points) and 35 s (784 k-points) on 16 vCPUs (AMD EPYC)."]}}